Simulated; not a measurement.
{"material": "monolayer α-In₂Se₃ (tetrahedral In down) on Pt(111)", "family": "contacts to monolayer semiconductors", "design": {"channel": "tetra-down-In2Se3", "contact": "Pt", "face": null}, "system": "monolayer α-In₂Se₃ (tetrahedral In down) on Pt(111)", "channel": "α-In₂Se₃ (tetrahedral In down)", "contact": "Pt", "contact_structure": "fcc", "contact_face": "(111)", "method": "One unstrained sheet on a slab of the contact, relaxed in r²SCAN+rVV10 by our DFT code, with 0.1 eV of Gaussian smearing, from a structure that the learned potential PET-MAD had chosen and relaxed. The free sheet's HSE06 band edges, with spin–orbit shifts from r²SCAN in VASP, are placed by the electrostatic potential at the sheet's innermost atoms. The values are the cells' weighted mean.", "check_against_measurements": {"summary": "Against published spectra of 18 monolayers on clean conductors (such as those of Bruix et al.), hole barriers were 0.20 eV off (root mean square, and 0.64 at worst), and the change from one channel to another 0.13 eV off, while three monolayer transistors' electron barriers (Xing et al. and Liu et al.) were 0.16 to 0.63 eV under the calculated ones. The change from one contact to another is much less sure: in those spectra it was 0.23 eV off, no better than predicting no change (0.20), and in devices, mostly of thicker flakes that were calculated as one sheet, it was 0.34 eV off against 0.42, a gain that rests on one laboratory's series, with only 5 of 14 large calculated changes measured at half their size or more. One more measured contact gave no result, as its relaxation didn't settle. A later comparison, with one spectrum each of MoSSe, WSSe, PtTe₂, phosphorene, arsenene and PbI₂ (such as that of Sakano et al.), was worse: their hole barriers were 0.38 eV off (0.73 for phosphorene), and a change of channel 0.41 eV, against 0.73 for predicting none. Beyond those, only the dichalcogenides of Mo and W, PtSe₂, InSe and GaSe were compared. The other properties, the metallic compounds and most of the other contacts weren't.", "properties": {"electron barrier": {"bar": "missed, with an error of 0.23 eV in a change of contact in spectra, against 0.20 for predicting no change, though it met the bar in devices and, over all the spectra, for a change of channel", "least_change_taken_as_resolved": "0.45 eV"}, "hole barrier": {"bar": "missed, with an error of 0.23 eV in a change of contact in spectra, against 0.20 for predicting no change, though it met the bar in devices and, over all the spectra, for a change of channel", "least_change_taken_as_resolved": "0.45 eV"}}, "failed": {"a barrier's change between two contacts, against spectra": "an error in a change of 0.23 eV, against a bar of 0.40 and 0.20 for predicting no change, though it beat that against devices"}}, "limits": "This is an ideal, clean and static contact to an undoped sheet, unlike a metal that is evaporated straight onto one. The free sheet's edges are moved rigidly, which leaves out the contact's screening of the gap and the mixing of their states. Barriers read from transistors can be far lower. Only pure Fe, Co and Ni have spin, and no charge density wave is looked for, though a contact's free top layer can relax into one. The sheet can shift one thin slab's work function by up to about 0.3 eV.", "notes": ["its edges are moved with the potential at its middle, so once carriers enter a band that lies on one side, the barriers can be off by about 0.3 eV"], "caution": "Some of these results are doubtful; see the notes after them.", "definitions": "The electron barrier is the sheet's conduction edge less the Fermi level, and the hole barrier the Fermi level less its valence edge. The spacing is between the two facing planes of atoms. The work of separation parts the two without letting either relax.", "free_sheet": {"structure": "α", "lattice_A": [4.028, 4.028], "ionisation_energy_eV": 5.498, "electron_affinity_eV": 3.96}, "values": {"electron_barrier_eV": 0.644, "hole_barrier_eV": 0.893, "work_function_of_slab_underside_eV": 5.844, "vacuum_level_change_on_adding_sheet_eV": 0.131, "rigid_work_of_separation_J_per_m2": 0.943, "spacing_between_outer_planes_A": 2.396}, "cells": [{"contact_thickness": "4 planes", "contact_strains": [-0.0011, -0.0011], "area_A2": 126.45, "weight": 0.5, "values": {"electron_barrier_eV": 0.668, "hole_barrier_eV": 0.87, "work_function_of_slab_underside_eV": 5.861, "vacuum_level_change_on_adding_sheet_eV": 0.141, "rigid_work_of_separation_J_per_m2": 0.909, "spacing_between_outer_planes_A": 2.421}, "largest_force_eV_per_A": 0.017, "structure_from_learned_potential": {"cell_A": [[12.083, 0.0, 0.0], [-6.042, 10.465, 0.0], [0.0, 0.0, 30.178]], "symbols": ["Se", "In", "Se", "In", "Se", "Se", "In", "Se", "In", "Se", "Se", "In", "Se", "In", "Se", "Se", "In", "Se", "In", "Se", "Se", "In", "Se", "In", "Se", "Se", "In", "Se", "In", "Se", "Se", "In", "Se", "In", "Se", "Se", "In", "Se", "In", "Se", "Se", "In", "Se", "In", "Se", "Pt", "Pt", "Pt", "Pt", "Pt", "Pt", "Pt", "Pt", "Pt", "Pt", "Pt", "Pt", "Pt", "Pt", "Pt", "Pt", "Pt", "Pt", "Pt", "Pt", "Pt", "Pt", "Pt", "Pt", "Pt", "Pt", "Pt", "Pt", "Pt", "Pt", "Pt", "Pt", "Pt", "Pt", "Pt", "Pt", "Pt", "Pt", "Pt", "Pt", "Pt", "Pt", "Pt", "Pt", "Pt", "Pt", "Pt", "Pt", "Pt", "Pt", "Pt", "Pt", "Pt", "Pt", "Pt", "Pt", "Pt", "Pt", "Pt", "Pt", "Pt", "Pt", "Pt", "Pt", "Pt", "Pt", "Pt", "Pt", "Pt", "Pt", "Pt", "Pt", "Pt", "Pt", "Pt", "Pt"], "positions_A": [[-0.377, 1.28, 16.253], [-0.352, 3.562, 17.625], [-0.405, 3.642, 20.15], [1.599, 2.492, 21.825], [-0.398, 1.314, 23.16], [-2.434, 4.645, 16.375], [-2.544, 7.024, 17.594], [-2.457, 7.124, 20.125], [-0.412, 5.974, 21.766], [-2.382, 4.819, 23.169], [-4.434, 8.344, 16.242], [-4.438, 10.619, 17.638], [-4.432, 10.632, 20.164], [-2.416, 9.476, 21.829], [-4.423, 8.319, 23.162], [3.572, 1.314, 16.249], [3.761, 3.612, 17.598], [3.66, 3.639, 20.129], [5.627, 2.504, 21.897], [3.603, 1.332, 23.161], [1.692, 4.749, 16.399], [1.594, 7.142, 17.536], [1.608, 7.148, 20.065], [3.629, 5.976, 21.775], [1.614, 4.834, 23.093], [-0.527, 8.258, 16.399], [-0.514, 10.617, 17.633], [-0.418, 10.641, 20.158], [1.604, 9.474, 21.778], [-0.398, 8.286, 23.095], [7.511, 1.395, 16.365], [7.636, 3.634, 17.768], [7.649, 3.657, 20.268], [9.653, 2.474, 21.895], [7.634, 1.295, 23.178], [5.77, 4.891, 16.372], [5.667, 7.228, 17.632], [5.646, 7.156, 20.157], [7.667, 5.982, 21.894], [5.617, 4.847, 23.174], [3.625, 8.414, 16.396], [3.576, 10.765, 17.604], [3.62, 10.674, 20.135], [5.638, 9.46, 21.834], [3.602, 8.302, 23.1], [-3.488, 9.352, 13.9], [-3.164, 6.609, 13.834], [-0.925, 8.262, 13.957], [1.278, 9.906, 13.864], [-0.62, 5.516, 13.864], [1.596, 7.163, 13.849], [3.81, 8.798, 13.956], [-0.316, 2.765, 13.896], [1.908, 4.431, 13.958], [4.132, 6.065, 13.863], [6.363, 7.705, 13.903], [-0.008, 0.009, 13.908], [2.242, 1.668, 13.903], [4.456, 3.315, 13.834], [6.668, 4.954, 13.962], [4.783, 0.557, 13.905], [7.015, 2.195, 13.959], [9.234, 3.878, 13.962], [9.54, 1.099, 13.833], [1.59, 0.184, 11.583], [-4.134, 7.894, 11.583], [-1.908, 9.547, 11.583], [6.36, 0.734, 11.583], [-1.59, 6.793, 11.583], [0.636, 8.445, 11.583], [2.862, 10.097, 11.583], [-1.272, 4.039, 11.583], [0.954, 5.691, 11.583], [3.18, 7.344, 11.583], [5.406, 8.996, 11.583], [11.13, 1.285, 11.583], [1.272, 2.937, 11.583], [3.498, 4.59, 11.583], [5.724, 6.242, 11.583], [3.816, 1.836, 11.583], [6.042, 3.488, 11.583], [8.268, 5.14, 11.583], [8.586, 2.387, 11.583], [0.636, 1.469, 9.312], [-5.088, 9.18, 9.312], [3.18, 0.367, 9.312], [5.406, 2.019, 9.312], [-2.544, 8.078, 9.312], [-0.318, 9.73, 9.312], [7.95, 0.918, 9.312], [-2.226, 5.324, 9.312], [0.0, 6.976, 9.312], [2.226, 8.629, 9.312], [4.452, 10.281, 9.312], [10.176, 2.57, 9.312], [0.318, 4.223, 9.312], [2.544, 5.875, 9.312], [4.77, 7.527, 9.312], [2.862, 3.121, 9.312], [5.088, 4.773, 9.312], [7.314, 6.426, 9.312], [7.632, 3.672, 9.312], [-0.318, 2.754, 7.0], [0.0, 0.0, 7.0], [2.226, 1.652, 7.0], [4.452, 3.305, 7.0], [-3.498, 9.363, 7.0], [4.77, 0.551, 7.0], [6.996, 2.203, 7.0], [-3.18, 6.609, 7.0], [-0.954, 8.262, 7.0], [1.272, 9.914, 7.0], [9.54, 1.102, 7.0], [9.222, 3.855, 7.0], [-0.636, 5.508, 7.0], [1.59, 7.16, 7.0], [3.816, 8.812, 7.0], [1.908, 4.406, 7.0], [4.134, 6.058, 7.0], [6.36, 7.711, 7.0], [6.678, 4.957, 7.0]]}, "structure_after_dft": {"cell_A": [[12.083, 0.0, 0.0], [-6.042, 10.465, 0.0], [0.0, 0.0, 30.178]], "symbols": ["Se", "In", "Se", "In", "Se", "Se", "In", "Se", "In", "Se", "Se", "In", "Se", "In", "Se", "Se", "In", "Se", "In", "Se", "Se", "In", "Se", "In", "Se", "Se", "In", "Se", "In", "Se", "Se", "In", "Se", "In", "Se", "Se", "In", "Se", "In", "Se", "Se", "In", "Se", "In", "Se", "Pt", "Pt", "Pt", "Pt", "Pt", "Pt", "Pt", "Pt", "Pt", "Pt", "Pt", "Pt", "Pt", "Pt", "Pt", "Pt", "Pt", "Pt", "Pt", "Pt", "Pt", "Pt", "Pt", "Pt", "Pt", "Pt", "Pt", "Pt", "Pt", "Pt", "Pt", "Pt", "Pt", "Pt", "Pt", "Pt", "Pt", "Pt", "Pt", "Pt", "Pt", "Pt", "Pt", "Pt", "Pt", "Pt", "Pt", "Pt", "Pt", "Pt", "Pt", "Pt", "Pt", "Pt", "Pt", "Pt", "Pt", "Pt", "Pt", "Pt", "Pt", "Pt", "Pt", "Pt", "Pt", "Pt", "Pt", "Pt", "Pt", "Pt", "Pt", "Pt", "Pt", "Pt", "Pt", "Pt"], "positions_A": [[-0.385, 1.306, 16.215], [-0.379, 3.579, 17.63], [-0.407, 3.644, 20.15], [1.598, 2.49, 21.83], [-0.403, 1.319, 23.159], [-2.414, 4.708, 16.324], [-2.544, 7.065, 17.614], [-2.44, 7.136, 20.137], [-0.404, 5.977, 21.774], [-2.39, 4.817, 23.155], [-4.434, 8.343, 16.209], [-4.438, 10.632, 17.626], [-4.434, 10.632, 20.151], [-2.418, 9.48, 21.833], [-4.424, 8.316, 23.16], [3.584, 1.322, 16.211], [3.748, 3.6, 17.611], [3.638, 3.644, 20.135], [5.627, 2.508, 21.864], [3.609, 1.336, 23.158], [1.685, 4.741, 16.377], [1.599, 7.15, 17.505], [1.607, 7.145, 20.043], [3.626, 5.985, 21.776], [1.617, 4.837, 23.102], [-0.527, 8.283, 16.377], [-0.492, 10.652, 17.632], [-0.416, 10.638, 20.152], [1.602, 9.47, 21.779], [-0.396, 8.29, 23.104], [7.547, 1.375, 16.317], [7.649, 3.65, 17.698], [7.65, 3.656, 20.204], [9.654, 2.478, 21.866], [7.633, 1.306, 23.157], [5.729, 4.884, 16.327], [5.683, 7.212, 17.632], [5.645, 7.151, 20.152], [7.668, 5.983, 21.866], [5.624, 4.845, 23.155], [3.645, 8.421, 16.376], [3.604, 10.774, 17.618], [3.624, 10.652, 20.141], [5.643, 9.463, 21.836], [3.601, 8.304, 23.106], [-3.497, 9.353, 13.882], [-3.174, 6.605, 13.838], [-0.928, 8.26, 13.925], [1.276, 9.91, 13.857], [-0.632, 5.513, 13.857], [1.591, 7.161, 13.844], [3.804, 8.793, 13.925], [-0.317, 2.747, 13.887], [1.899, 4.429, 13.924], [4.13, 6.06, 13.856], [6.368, 7.716, 13.889], [-0.008, 0.009, 13.885], [2.237, 1.66, 13.884], [4.455, 3.312, 13.838], [6.658, 4.96, 13.916], [4.764, 0.556, 13.89], [7.004, 2.186, 13.914], [9.236, 3.873, 13.916], [9.534, 1.102, 13.839], [1.59, 0.184, 11.579], [-4.134, 7.894, 11.579], [-1.908, 9.547, 11.579], [6.36, 0.734, 11.579], [-1.59, 6.793, 11.579], [0.636, 8.445, 11.579], [2.862, 10.097, 11.579], [-1.272, 4.039, 11.579], [0.954, 5.691, 11.579], [3.18, 7.344, 11.579], [5.406, 8.996, 11.579], [11.13, 1.285, 11.579], [1.272, 2.937, 11.579], [3.498, 4.59, 11.579], [5.724, 6.242, 11.579], [3.816, 1.836, 11.579], [6.042, 3.488, 11.579], [8.268, 5.14, 11.579], [8.586, 2.387, 11.579], [0.636, 1.469, 9.323], [-5.088, 9.18, 9.323], [3.18, 0.367, 9.323], [5.406, 2.019, 9.323], [-2.544, 8.078, 9.323], [-0.318, 9.73, 9.323], [7.95, 0.918, 9.323], [-2.226, 5.324, 9.323], [0.0, 6.976, 9.323], [2.226, 8.629, 9.323], [4.452, 10.281, 9.323], [10.176, 2.57, 9.323], [0.318, 4.223, 9.323], [2.544, 5.875, 9.323], [4.77, 7.527, 9.323], [2.862, 3.121, 9.323], [5.088, 4.773, 9.323], [7.314, 6.426, 9.323], [7.632, 3.672, 9.323], [-0.318, 2.754, 7.032], [0.0, 0.0, 7.032], [2.226, 1.652, 7.032], [4.452, 3.305, 7.032], [-3.498, 9.363, 7.032], [4.77, 0.551, 7.032], [6.996, 2.203, 7.032], [-3.18, 6.609, 7.032], [-0.954, 8.262, 7.032], [1.272, 9.914, 7.032], [9.54, 1.102, 7.032], [9.222, 3.855, 7.032], [-0.636, 5.508, 7.032], [1.59, 7.16, 7.032], [3.816, 8.812, 7.032], [1.908, 4.406, 7.032], [4.134, 6.058, 7.032], [6.36, 7.711, 7.032], [6.678, 4.957, 7.032]]}}, {"contact_thickness": "5 planes", "contact_strains": [-0.0011, -0.0011], "area_A2": 126.45, "weight": 0.5, "values": {"electron_barrier_eV": 0.621, "hole_barrier_eV": 0.917, "work_function_of_slab_underside_eV": 5.828, "vacuum_level_change_on_adding_sheet_eV": 0.121, "rigid_work_of_separation_J_per_m2": 0.977, "spacing_between_outer_planes_A": 2.371}, "largest_force_eV_per_A": 0.022, "structure_from_learned_potential": {"cell_A": [[12.083, 0.0, 0.0], [-6.042, 10.465, 0.0], [0.0, 0.0, 32.478]], "symbols": ["Se", "In", "Se", "In", "Se", "Se", "In", "Se", "In", "Se", "Se", "In", "Se", "In", "Se", "Se", "In", "Se", "In", "Se", "Se", "In", "Se", "In", "Se", "Se", "In", "Se", "In", "Se", "Se", "In", "Se", "In", "Se", "Se", "In", "Se", "In", "Se", "Se", "In", "Se", "In", "Se", "Pt", "Pt", "Pt", "Pt", "Pt", "Pt", "Pt", "Pt", "Pt", "Pt", "Pt", "Pt", "Pt", "Pt", "Pt", "Pt", "Pt", "Pt", "Pt", "Pt", "Pt", "Pt", "Pt", "Pt", "Pt", "Pt", "Pt", "Pt", "Pt", "Pt", "Pt", "Pt", "Pt", "Pt", "Pt", "Pt", "Pt", "Pt", "Pt", "Pt", "Pt", "Pt", "Pt", "Pt", "Pt", "Pt", "Pt", "Pt", "Pt", "Pt", "Pt", "Pt", "Pt", "Pt", "Pt", "Pt", "Pt", "Pt", "Pt", "Pt", "Pt", "Pt", "Pt", "Pt", "Pt", "Pt", "Pt", "Pt", "Pt", "Pt", "Pt", "Pt", "Pt", "Pt", "Pt", "Pt", "Pt", "Pt", "Pt", "Pt", "Pt", "Pt", "Pt", "Pt", "Pt", "Pt", "Pt", "Pt", "Pt", "Pt", "Pt", "Pt", "Pt", "Pt", "Pt"], "positions_A": [[-0.378, 1.282, 18.548], [-0.356, 3.563, 19.922], [-0.408, 3.644, 22.447], [1.598, 2.497, 24.121], [-0.398, 1.316, 25.457], [-2.436, 4.647, 18.672], [-2.546, 7.025, 19.891], [-2.457, 7.126, 22.423], [-0.411, 5.976, 24.062], [-2.38, 4.822, 25.47], [-4.434, 8.348, 18.539], [-4.44, 10.622, 19.934], [-4.433, 10.636, 22.462], [-2.415, 9.48, 24.124], [-4.422, 8.324, 25.458], [3.569, 1.316, 18.544], [3.762, 3.613, 19.895], [3.661, 3.643, 22.427], [5.626, 2.51, 24.198], [3.602, 1.335, 25.458], [1.691, 4.748, 18.696], [1.594, 7.144, 19.825], [1.608, 7.151, 22.357], [3.63, 5.98, 24.071], [1.614, 4.838, 25.39], [-0.529, 8.26, 18.696], [-0.515, 10.62, 19.929], [-0.418, 10.647, 22.454], [1.603, 9.477, 24.074], [-0.399, 8.289, 25.392], [7.509, 1.4, 18.664], [7.635, 3.638, 20.069], [7.648, 3.66, 22.57], [9.651, 2.476, 24.197], [7.632, 1.296, 25.478], [5.77, 4.892, 18.669], [5.668, 7.229, 19.928], [5.648, 7.157, 22.454], [7.669, 5.984, 24.195], [5.616, 4.852, 25.475], [3.627, 8.418, 18.693], [3.575, 10.77, 19.901], [3.618, 10.678, 22.433], [5.637, 9.462, 24.129], [3.601, 8.305, 25.396], [-3.488, 9.351, 16.2], [-3.165, 6.608, 16.133], [-0.925, 8.262, 16.255], [1.279, 9.905, 16.163], [-0.62, 5.516, 16.164], [1.596, 7.162, 16.149], [3.81, 8.797, 16.253], [-0.316, 2.765, 16.196], [1.908, 4.431, 16.256], [4.131, 6.065, 16.163], [6.363, 7.704, 16.203], [-0.008, 0.009, 16.207], [2.242, 1.667, 16.203], [4.456, 3.314, 16.133], [6.666, 4.953, 16.261], [4.783, 0.555, 16.204], [7.016, 2.193, 16.258], [9.234, 3.878, 16.262], [9.54, 1.099, 16.132], [1.59, 0.184, 13.876], [-4.134, 7.894, 13.876], [-1.908, 9.547, 13.876], [6.36, 0.734, 13.876], [-1.59, 6.793, 13.876], [0.636, 8.445, 13.876], [2.862, 10.097, 13.876], [-1.272, 4.039, 13.876], [0.954, 5.691, 13.876], [3.18, 7.344, 13.876], [5.406, 8.996, 13.876], [11.13, 1.285, 13.876], [1.272, 2.937, 13.876], [3.498, 4.59, 13.876], [5.724, 6.242, 13.876], [3.816, 1.836, 13.876], [6.042, 3.488, 13.876], [8.268, 5.14, 13.876], [8.586, 2.387, 13.876], [0.636, 1.469, 11.596], [-5.088, 9.18, 11.596], [3.18, 0.367, 11.596], [5.406, 2.019, 11.596], [-2.544, 8.078, 11.596], [-0.318, 9.73, 11.596], [7.95, 0.918, 11.596], [-2.226, 5.324, 11.596], [0.0, 6.976, 11.596], [2.226, 8.629, 11.596], [4.452, 10.281, 11.596], [10.176, 2.57, 11.596], [0.318, 4.223, 11.596], [2.544, 5.875, 11.596], [4.77, 7.527, 11.596], [2.862, 3.121, 11.596], [5.088, 4.773, 11.596], [7.314, 6.426, 11.596], [7.632, 3.672, 11.596], [-0.318, 2.754, 9.317], [0.0, 0.0, 9.317], [2.226, 1.652, 9.317], [4.452, 3.305, 9.317], [-3.498, 9.363, 9.317], [4.77, 0.551, 9.317], [6.996, 2.203, 9.317], [-3.18, 6.609, 9.317], [-0.954, 8.262, 9.317], [1.272, 9.914, 9.317], [9.54, 1.102, 9.317], [9.222, 3.855, 9.317], [-0.636, 5.508, 9.317], [1.59, 7.16, 9.317], [3.816, 8.812, 9.317], [1.908, 4.406, 9.317], [4.134, 6.058, 9.317], [6.36, 7.711, 9.317], [6.678, 4.957, 9.317], [-1.272, 4.039, 7.0], [11.13, 1.285, 7.0], [1.272, 2.937, 7.0], [3.498, 4.59, 7.0], [1.59, 0.184, 7.0], [3.816, 1.836, 7.0], [6.042, 3.488, 7.0], [-4.134, 7.894, 7.0], [-1.908, 9.547, 7.0], [6.36, 0.734, 7.0], [8.586, 2.387, 7.0], [8.268, 5.14, 7.0], [-1.59, 6.793, 7.0], [0.636, 8.445, 7.0], [2.862, 10.097, 7.0], [0.954, 5.691, 7.0], [3.18, 7.344, 7.0], [5.406, 8.996, 7.0], [5.724, 6.242, 7.0]]}, "structure_after_dft": {"cell_A": [[12.083, 0.0, 0.0], [-6.042, 10.465, 0.0], [0.0, 0.0, 32.478]], "symbols": ["Se", "In", "Se", "In", "Se", "Se", "In", "Se", "In", "Se", "Se", "In", "Se", "In", "Se", "Se", "In", "Se", "In", "Se", "Se", "In", "Se", "In", "Se", "Se", "In", "Se", "In", "Se", "Se", "In", "Se", "In", "Se", "Se", "In", "Se", "In", "Se", "Se", "In", "Se", "In", "Se", "Pt", "Pt", "Pt", "Pt", "Pt", "Pt", "Pt", "Pt", "Pt", "Pt", "Pt", "Pt", "Pt", "Pt", "Pt", "Pt", "Pt", "Pt", "Pt", "Pt", "Pt", "Pt", "Pt", "Pt", "Pt", "Pt", "Pt", "Pt", "Pt", "Pt", "Pt", "Pt", "Pt", "Pt", "Pt", "Pt", "Pt", "Pt", "Pt", "Pt", "Pt", "Pt", "Pt", "Pt", "Pt", "Pt", "Pt", "Pt", "Pt", "Pt", "Pt", "Pt", "Pt", "Pt", "Pt", "Pt", "Pt", "Pt", "Pt", "Pt", "Pt", "Pt", "Pt", "Pt", "Pt", "Pt", "Pt", "Pt", "Pt", "Pt", "Pt", "Pt", "Pt", "Pt", "Pt", "Pt", "Pt", "Pt", "Pt", "Pt", "Pt", "Pt", "Pt", "Pt", "Pt", "Pt", "Pt", "Pt", "Pt", "Pt", "Pt", "Pt", "Pt", "Pt", "Pt"], "positions_A": [[-0.383, 1.318, 18.439], [-0.385, 3.566, 19.899], [-0.409, 3.649, 22.42], [1.597, 2.491, 24.096], [-0.404, 1.321, 25.425], [-2.411, 4.709, 18.586], [-2.572, 7.063, 19.873], [-2.449, 7.141, 22.398], [-0.404, 5.98, 24.022], [-2.385, 4.824, 25.42], [-4.434, 8.355, 18.439], [-4.443, 10.641, 19.88], [-4.435, 10.637, 22.412], [-2.42, 9.484, 24.098], [-4.425, 8.32, 25.424], [3.578, 1.323, 18.44], [3.766, 3.586, 19.868], [3.641, 3.639, 22.393], [5.628, 2.512, 24.134], [3.608, 1.338, 25.424], [1.691, 4.725, 18.655], [1.598, 7.154, 19.718], [1.606, 7.148, 22.264], [3.625, 5.988, 24.017], [1.62, 4.847, 25.351], [-0.551, 8.291, 18.655], [-0.511, 10.671, 19.898], [-0.415, 10.641, 22.419], [1.603, 9.473, 24.021], [-0.391, 8.289, 25.353], [7.538, 1.378, 18.577], [7.649, 3.653, 19.962], [7.649, 3.659, 22.473], [9.652, 2.482, 24.138], [7.632, 1.302, 25.42], [5.731, 4.895, 18.589], [5.703, 7.224, 19.896], [5.645, 7.153, 22.416], [7.668, 5.984, 24.136], [5.616, 4.851, 25.416], [3.659, 8.442, 18.654], [3.61, 10.807, 19.873], [3.629, 10.664, 22.397], [5.644, 9.468, 24.096], [3.595, 8.306, 25.351], [-3.49, 9.348, 16.185], [-3.168, 6.602, 16.145], [-0.923, 8.257, 16.227], [1.275, 9.905, 16.168], [-0.63, 5.511, 16.168], [1.59, 7.158, 16.156], [3.8, 8.784, 16.227], [-0.322, 2.745, 16.201], [1.894, 4.431, 16.227], [4.125, 6.058, 16.167], [6.366, 7.706, 16.197], [-0.014, -0.004, 16.182], [2.233, 1.662, 16.183], [4.45, 3.317, 16.145], [6.658, 4.956, 16.22], [4.767, 0.556, 16.199], [7.003, 2.185, 16.218], [9.234, 3.87, 16.219], [9.529, 1.092, 16.146], [1.59, 0.184, 13.873], [-4.134, 7.894, 13.873], [-1.908, 9.547, 13.873], [6.36, 0.734, 13.873], [-1.59, 6.793, 13.873], [0.636, 8.445, 13.873], [2.862, 10.097, 13.873], [-1.272, 4.039, 13.873], [0.954, 5.691, 13.873], [3.18, 7.344, 13.873], [5.406, 8.996, 13.873], [11.13, 1.285, 13.873], [1.272, 2.937, 13.873], [3.498, 4.59, 13.873], [5.724, 6.242, 13.873], [3.816, 1.836, 13.873], [6.042, 3.488, 13.873], [8.268, 5.14, 13.873], [8.586, 2.387, 13.873], [0.636, 1.469, 11.617], [-5.088, 9.18, 11.617], [3.18, 0.367, 11.617], [5.406, 2.019, 11.617], [-2.544, 8.078, 11.617], [-0.318, 9.73, 11.617], [7.95, 0.918, 11.617], [-2.226, 5.324, 11.617], [0.0, 6.976, 11.617], [2.226, 8.629, 11.617], [4.452, 10.281, 11.617], [10.176, 2.57, 11.617], [0.318, 4.223, 11.617], [2.544, 5.875, 11.617], [4.77, 7.527, 11.617], [2.862, 3.121, 11.617], [5.088, 4.773, 11.617], [7.314, 6.426, 11.617], [7.632, 3.672, 11.617], [-0.318, 2.754, 9.362], [0.0, 0.0, 9.362], [2.226, 1.652, 9.362], [4.452, 3.305, 9.362], [-3.498, 9.363, 9.362], [4.77, 0.551, 9.362], [6.996, 2.203, 9.362], [-3.18, 6.609, 9.362], [-0.954, 8.262, 9.362], [1.272, 9.914, 9.362], [9.54, 1.102, 9.362], [9.222, 3.855, 9.362], [-0.636, 5.508, 9.362], [1.59, 7.16, 9.362], [3.816, 8.812, 9.362], [1.908, 4.406, 9.362], [4.134, 6.058, 9.362], [6.36, 7.711, 9.362], [6.678, 4.957, 9.362], [-1.272, 4.039, 7.065], [11.13, 1.285, 7.065], [1.272, 2.937, 7.065], [3.498, 4.59, 7.065], [1.59, 0.184, 7.065], [3.816, 1.836, 7.065], [6.042, 3.488, 7.065], [-4.134, 7.894, 7.065], [-1.908, 9.547, 7.065], [6.36, 0.734, 7.065], [8.586, 2.387, 7.065], [8.268, 5.14, 7.065], [-1.59, 6.793, 7.065], [0.636, 8.445, 7.065], [2.862, 10.097, 7.065], [0.954, 5.691, 7.065], [3.18, 7.344, 7.065], [5.406, 8.996, 7.065], [5.724, 6.242, 7.065]]}}], "notes_on_the_results": {"notes": ["the sheet is polar, so its ionisation energy and affinity are those of the side that faces the contact; on the free sheet's far side the vacuum level differs from that side's by +1.36 eV, in r²SCAN", "some of the sheet's atoms lie about a bond's length from the contact's, so mixed states may lie in its gap"]}, "run_times": ["starting structure from the learned potential PET-MAD, 2 runs (121 to 140 atoms): 79 to 89 s each on 16 vCPUs (AMD EPYC).", "r²SCAN+rVV10 relaxation in our DFT code, 2 runs (121 to 140 atoms): 542 to 1,286 s each on 60 vCPUs (AMD EPYC).", "r²SCAN+rVV10 single point in our DFT code, 2 runs (121 to 140 atoms): 227 to 340 s each on 60 vCPUs (AMD EPYC).", "r²SCAN+rVV10 single points on the whole and its two parts in our DFT code, 2 runs (121 to 140 atoms): 275 to 452 s each on 60 vCPUs (AMD EPYC, Intel Xeon)."]}